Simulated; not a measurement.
{"formula": "Zn4P6N12Se", "space_group": "I-43m", "property": "refractive index and optical absorption", "method": {"name": "r²SCAN by independent particles, moved to HSE06's gap, without excitons, local fields, phonons or spin–orbit coupling", "program": "dft", "known_error": "In our tests on 54 crystals with direct gaps over 1.2 eV, it missed the refractive index measured below the gap by 3% on average, while Abbe numbers were about a quarter too high, and absorption near the edge was often only half the measured."}, "notes": ["The remaining notes are on the crystal's structure and ground state.", "The gap in r²SCAN is typically 20 to 30% too narrow, by our tests."], "structure": {"cell": {"a": 8.225}, "sites": [["Zn", "8c", 0.1716, 0.1716, 0.1716], ["P", "12d", 0.25, 0.5, 0], ["N", "24g", 0.141, 0.141, 0.4128], ["Se", "2a", 0, 0, 0]], "relaxed_in": "r²SCAN", "starting_structure": "a calculated one from the Open Quantum Materials Database"}, "values": {"refractive_index_at_long_wavelengths": 2.02, "electronic_permittivity": 4.07, "refractive_index_at_589_nm": 2.05, "abbe_number": 42, "onset_of_direct_absorption_at_1_per_μm_eV": 6.03, "onset_above_band_gap_eV": 0.18, "onset_of_direct_absorption_at_10_per_μm_eV": 6.3, "direct_absorption_at_589_nm_per_μm": 0, "efficiency_of_an_ideal_solar_cell_0.5_μm_thick_by_direct_absorption_percent": 0.0}, "ground_state": {"method": "r²SCAN", "program": "dft", "energy_above_hull_meV_per_atom": 0, "magnetic_order": "none"}, "notes_on_the_results": {"notes": ["Every transition is moved up by 1.00 eV, which makes the least direct gap 5.93 eV, as in HSE06. The band gap in HSE06 is 5.86 eV, and without phonons nothing is absorbed between the two.", "The transition across r²SCAN's least direct gap, at Γ, is weak: its Kane energy 2|p|²/m is 0.42 eV, as a mean over polarisations. That is summed over the 3 transitions within about 0.03 eV of the lowest. The first transition at that point whose mean Kane energy is 1 eV or more lies 0.30 eV higher.", "Up to 13 eV, the mean ε₂, smoothed, has peaks of 5.3 at 6.7 eV and 7.0 at 8.8 eV.", "The onsets share the error of HSE06's gap. In our tests on crystals other than halides to which it gave 4 to 6 eV, HSE06 missed 14 measured band gaps by 0.4 eV on average, nearly always too narrow, and 28 edges of absorption by as much, either way."]}, "run_times": {"this_property": ["HSE06 single point with band energies (23 atoms, 3×3×3 k-mesh, bands at 4 k-points): 42 s on 16 vCPUs (AMD EPYC).", "r²SCAN single point with independent-particle optics, 2 runs (23 atoms, 4×4×4 k-mesh): 13 s (1 k-point for the optics, 41 empty bands) and 2.2 min (63 empty bands) on 4 vCPUs (AMD EPYC).", "Together these used 21 vCPU-minutes."]}}